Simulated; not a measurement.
{"formula": "ZnBe2Te3", "space_group": "Cc", "property": "lattice thermal conductivity", "of": {"temperature_K": 600}, "method": {"name": "the phonons' Boltzmann equation with three-phonon, four-phonon and isotope scattering, and wave-like tunnelling between branches, on forces from r²SCAN", "program": "The DFT code, phono3py 4.13 and FourPhonon 1.3, with our own scripts for the force constants", "known_error": "In our test of r²SCAN near 300 K on 44 crystals that are bonded in three dimensions, it lay typically 13% above single crystals' measured values and 50% above polycrystals', and one in ten was off by a factor of 2."}, "notes": ["Zn and Be are ordered here on sites with like surroundings, over which a real sample may mix them at random. The conductivity is the ordered model's. Scattering by disorder is left out, so the disordered alloy's may be several times lower, above all where it mixes unlike masses.", "The conductivity is a mean over directions, for the perfect lattice as it is at 0 K, whether or not that survives to this temperature.", "The force constants were fitted to the forces in 142 randomly displaced supercells, with Born charges found by perturbation theory with r²SCAN.", "The strongest bonds set the cubic forces' share, which says little of a loosely held atom.", "The carriers' medians are weighted by the heat that each mode carries, and that of the free path needn't be the product of the other two. These medians follow whichever modes still carry the heat, so more scattering can raise them.", "Branches are counted from the lowest at each wavevector.", "The phonons' mesh has 810 wavevectors, and a listed mode's share of the heat is that of all its equivalent wavevectors together. The modes nearest Γ also stand for the longer waves that the mesh misses, so their shares, and those of the lowest frequencies, depend on the mesh.", "Tunnelling between branches is in the conductivity, and is left out of the shares of the heat and of the medians.", "The grains' walls are taken to scatter every phonon. The values by axis within one grain have the bulk crystal's tunnelling.", "An element's sites are numbered in the order in which the structure lists them.", "Wavevectors q are in the reciprocal axes of the conventional cell.", "The values leave out spin–orbit coupling.", "The remaining notes are on the crystal's structure and ground state.", "The gap in r²SCAN is typically 20 to 30% too narrow, by our tests.", "With spin–orbit coupling a gap in r²SCAN is usually too narrow, so it needn't be nearer the real one than the gap without."], "structure": {"cell": {"a": 7.108, "b": 12.336, "c": 7.1, "beta": 109.23}, "sites": [["Zn", "4a", 0, 0.0858, 0], ["Be", "4a", 0.0001, 0.4168, 0.0009], ["Be", "4a", 0.0013, 0.2538, 0.5014], ["Te", "4a", 0.1082, 0.4181, 0.3688], ["Te", "4a", 0.1328, 0.26, 0.8704], ["Te", "4a", 0.1368, 0.0931, 0.39]], "relaxed_in": "r²SCAN", "starting_structure": "a calculated one from the Alexandria database"}, "values": {"conductivity_W_per_m_K": 7.9, "conductivity_by_axis_W_per_m_K": {"a": 8.1, "b": 7.2, "c": 8.0}, "principal_conductivities_W_per_m_K": [7.2, 7.9, 8.4], "isotopically_pure_conductivity_W_per_m_K": 8.1, "conductivity_in_100_nm_grains_W_per_m_K": 4.1, "conductivity_by_axis_within_one_100_nm_grain_W_per_m_K": {"a": 4.2, "b": 3.7, "c": 4.3}, "frequency_below_which_heat_is_carried_in_100_nm_grains_cm-1": {"50%": 61, "90%": 123}, "percent_of_heat_by_the_lowest_three_branches_in_100_nm_grains": 52, "lattice_thermal_diffusivity_mm2_per_s": 4.8, "isochoric_heat_capacity_MJ_per_m3_K": 1.63, "heat_carriers": {"median_free_path_nm": 86, "median_speed_km_per_s": 2.2, "median_lifetime_ps": 32, "percent_of_heat_capacity_that_carries_half_the_heat": 0.91}, "frequency_below_which_heat_is_carried_cm-1": {"50%": 40, "90%": 108}, "percent_of_heat_by_frequency_cm-1": {"0 to 20": 17, "20 to 40": 33, "40 to 60": 20, "60 to 80": 9, "80 to 100": 7, "100 to 120": 8, "120 to 140": 5, "over 140": 2}, "percent_of_heat_by_branch": {"1": 33, "2": 21, "3": 18, "4": 3, "5": 2, "6": 1, "7 to 36": 22}, "modes_that_carry_the_most_heat": [{"branch": 1, "at": "q = (1/9, 1/5, 0)", "equivalent_wavevectors": 4, "frequency_cm-1": 19, "speed_km_per_s": 2.7, "lifetime_ps": 200, "percent_of_heat": 2.0}, {"branch": 1, "at": "q = (0, 1/5, 1/9)", "equivalent_wavevectors": 4, "frequency_cm-1": 19, "speed_km_per_s": 2.7, "lifetime_ps": 190, "percent_of_heat": 2.0}, {"branch": 3, "at": "q = (0, 1/5, 0)", "equivalent_wavevectors": 2, "frequency_cm-1": 24, "speed_km_per_s": 4.4, "lifetime_ps": 120, "percent_of_heat": 1.9}, {"branch": 1, "at": "q = (0, 1/5, 0)", "equivalent_wavevectors": 2, "frequency_cm-1": 12, "speed_km_per_s": 2.1, "lifetime_ps": 480, "percent_of_heat": 1.9}, {"branch": 3, "at": "q = (1/9, 0, −1/9)", "equivalent_wavevectors": 2, "frequency_cm-1": 26, "speed_km_per_s": 4.0, "lifetime_ps": 130, "percent_of_heat": 1.7}, {"branch": 2, "at": "q = (1/9, 0, 0)", "equivalent_wavevectors": 2, "frequency_cm-1": 14, "speed_km_per_s": 2.5, "lifetime_ps": 340, "percent_of_heat": 1.7}, {"branch": 3, "at": "q = (1/9, 0, 0)", "equivalent_wavevectors": 2, "frequency_cm-1": 26, "speed_km_per_s": 4.6, "lifetime_ps": 90, "percent_of_heat": 1.6}, {"branch": 3, "at": "q = (1/9, 1/5, 0)", "equivalent_wavevectors": 4, "frequency_cm-1": 34, "speed_km_per_s": 4.3, "lifetime_ps": 59, "percent_of_heat": 1.5}], "heat_capacity_weighted_anharmonic_linewidth_percent_of_frequency": 1.7, "that_linewidth_without_four_phonon_scattering_percent": 0.6, "cubic_forces_at_classical_thermal_displacements_percent_of_harmonic": 25, "four_phonon_percent_of_heat_carrying_phonons_scattering": 14, "tunnelling_percent_of_conductivity": 2}, "ground_state": {"method": "r²SCAN", "program": "dft", "energy_above_hull_meV_per_atom": 10, "magnetic_order": "none"}, "notes_on_the_results": {"notes": ["The direction of the lowest principal value lies along b.", "The conductivity would be 19% higher without four-phonon scattering, and 1% lower in the relaxation-time approximation.", "Our own correction for the longest sound waves, which phono3py's mesh samples poorly, gives 12% of the conductivity.", "Tunnelling isn't calculated again for the mean values without four-phonon scattering, with one isotope of each element and in grains, but is held at 0.16 W/(m K).", "By the fitted force constants, the lowest optical mode at Γ is 59 cm⁻¹, moving the atoms mostly along b, with 74% of its kinetic energy on Te (31% on Te3 and 24% on Te2) and 23% on Zn; and the lowest mode of the waves that double the cell, at q = (0, 0, 1/2), is 48 cm⁻¹, moving the atoms mostly along b, with 78% of its kinetic energy on Te (29% on Te3 and 25% on Te2) and 19% on Zn.", "A separate calculation of its harmonic spectrum, by frozen waves, found no imaginary mode at its own wavevectors."]}, "run_times": {"this_property": ["Drawing of randomly displaced supercells: 2 s on 4 vCPUs (AMD EPYC).", "r²SCAN single point, 140 runs: from 8 s (48 atoms, 6 k-points) to 42 s (60 atoms, 6 k-points) on 16 vCPUs, summing to 37 min.", "r²SCAN single point, 6 runs (36 atoms): from 20 s (6 k-points) to 24 s (2×2×2 k-mesh) on 4 vCPUs (AMD EPYC), summing to 2.2 min.", "r²SCAN DFPT permittivity and Born charges with their ground state (12 atoms, 60 k-points, 5×5×5 k-mesh for the density and further k-points of its own for the field's response): 68 s on 16 vCPUs (AMD EPYC).", "phono3py and FourPhonon, phonon Boltzmann transport with three-phonon scattering and randomly sampled four-phonon processes, after a fit of force constants to given forces (12 atoms, 810 three-phonon q-points): 7.8 min on 16 vCPUs (Intel Xeon).", "Together these used 12 vCPU-hours."]}}